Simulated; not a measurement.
{"series": "Core levels after a step on hydroxylated monoclinic HfO₂(-111), with 2.3 terminal OH and 2.3 bridging OH per nm²: TiL₄ binds at O–H and loses L as HL", "what_changes": "the ligand L", "about": "These values are gathered from the members' own records, and the series may have further members that aren't given here. A pair of members is compared in the methods that have both. The methods disagree on it if two put it in opposite orders, each by more than any stated margin, and it's otherwise too close to tell if one is within that margin. Signs are counted likewise. A percentage is null where the mean size is within the margin. Agreement between methods doesn't show that they're right.", "quantities": [{"quantity": "Ti 2p3/2 binding energy from the clean face's vacuum level, in eV", "methods_and_checks": ["Plane-wave PAW DFT in VASP 6.6.1, as the difference of total energies with and without a core hole, corrected on a surface for the hole's periodic images. Each functional takes the same structure, which r²SCAN+rVV10 in our DFT code relaxed, mostly from a learned potential's proposal. Each element's binding energies are tied to one measured line, so the functionals' agreement on their size shows little, and it's their changes between members that test them. The runs have a frozen core, and on our test molecules r²SCAN's 2p shifts of Al, Si, P and S were on average 6 to 7% larger than all-electron PySCF's, by up to 0.6 eV, and some metals' were off by as large a share or more. A small shift whose initial- and final-state parts nearly cancel can be off by a larger one. A member with unlike atoms of an element gives the sort that its note names. Unless the quantity names an element, that atom can be of another element from one member to the next, as the one that binds comes first. Outside metals each face has its own zero, its vacuum level, so a change of binding energy between faces includes that of their potentials, and spectra wouldn't show it as it stands. Members can differ in their site and coverage, and their own records have the known errors."], "members": [{"member": "Cl", "note": "2p3/2 of Ti in Cl3Ti, bonded to 3 Cl, and to 2 O of the surface; its own record has a doubt; its sort is unchecked against measurements. Its energy was slow to settle, probably as electrons drifted into a level that the hole pulls down, so every functional's value may include some or all of that transfer.", "r²SCAN": 462.65, "HSE06": 462.76, "PBEsol": 462.26}, {"member": "OiPr", "note": "2p3/2 of Ti in C9H21O3Ti, bonded to 3 O, and to 2 O of the surface; its sort is unchecked against measurements", "r²SCAN": 462.45, "HSE06": 462.64, "PBEsol": 462.09}], "agreement": {"margin": 0.1, "all methods": {"on_each_member's_sign": {"agree": 2, "disagree": 0}, "on_each_pair's_order": {"agree": 1, "disagree": 0}}, "HSE06 against r²SCAN": {"on_each_member's_sign": {"agree": 2, "disagree": 0}, "on_each_pair's_order": {"agree": 1, "disagree": 0}, "mean_difference": 0.15, "mean_absolute_difference_as_percent_of_the_mean_size": 0.0, "mean_absolute_difference_in_changes_between_members_as_percent_of_their_mean_size": 40.0}, "PBEsol against r²SCAN": {"on_each_member's_sign": {"agree": 2, "disagree": 0}, "on_each_pair's_order": {"agree": 1, "disagree": 0}, "mean_difference": -0.375, "mean_absolute_difference_as_percent_of_the_mean_size": 0.1, "mean_absolute_difference_in_changes_between_members_as_percent_of_their_mean_size": 15.0}}}, {"quantity": "shift from the substrate's own line, of a surface atom that the species has changed, in eV", "methods_and_checks": ["Plane-wave PAW DFT in VASP 6.6.1, as the difference of total energies with and without a core hole, corrected on a surface for the hole's periodic images. Each functional takes the same structure, which r²SCAN+rVV10 in our DFT code relaxed, mostly from a learned potential's proposal. Each element's binding energies are tied to one measured line, so the functionals' agreement on their size shows little, and it's their changes between members that test them. The runs have a frozen core, and on our test molecules r²SCAN's 2p shifts of Al, Si, P and S were on average 6 to 7% larger than all-electron PySCF's, by up to 0.6 eV, and some metals' were off by as large a share or more. A small shift whose initial- and final-state parts nearly cancel can be off by a larger one. A member with unlike atoms of an element gives the sort that its note names. Unless the quantity names an element, that atom can be of another element from one member to the next, as the one that binds comes first. Outside metals each face has its own zero, its vacuum level, so a change of binding energy between faces includes that of their potentials, and spectra wouldn't show it as it stands. Members can differ in their site and coverage, and their own records have the known errors."], "members": [{"member": "Cl", "note": "4f7/2 of surface Hf bonded to 6 O, and to Cl of the species; its sort is unchecked against measurements", "r²SCAN": 0.23, "HSE06": 0.25, "PBEsol": 0.21}, {"member": "OiPr", "note": "4f7/2 of surface Hf bonded to 6 O, and to O of the species; its sort is unchecked against measurements", "r²SCAN": 0.11, "HSE06": 0.13, "PBEsol": 0.09}], "agreement": {"margin": 0.1, "all methods": {"on_each_member's_sign": {"agree": 1, "disagree": 0, "too_close_to_tell": 1}, "on_each_pair's_order": {"agree": 1, "disagree": 0}}, "HSE06 against r²SCAN": {"on_each_member's_sign": {"agree": 2, "disagree": 0}, "on_each_pair's_order": {"agree": 1, "disagree": 0}, "mean_difference": 0.02, "mean_absolute_difference_as_percent_of_the_mean_size": 11.8, "mean_absolute_difference_in_changes_between_members_as_percent_of_their_mean_size": 0.0}, "PBEsol against r²SCAN": {"on_each_member's_sign": {"agree": 1, "disagree": 0, "too_close_to_tell": 1}, "on_each_pair's_order": {"agree": 1, "disagree": 0}, "mean_difference": -0.02, "mean_absolute_difference_as_percent_of_the_mean_size": 11.8, "mean_absolute_difference_in_changes_between_members_as_percent_of_their_mean_size": 0.0}}}]}